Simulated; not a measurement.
{"formula": "Cu2CoSe4", "space_group": "C2/m", "property": "plasma frequency and Fermi velocity", "method": {"name": "r²SCAN", "program": "The DFT code and BoltzTraP2 26.3.1", "known_error": "In our tests on 28 metals, its plasma frequencies missed the measured ones by 13% in the median and were mostly too high, most of all in the magnets Fe and FeSn, at 1.7 and 2.6 times the measured."}, "notes": ["BoltzTraP2 interpolated the bands from 1352 irreducible k-points. The sums over the Fermi surface are at 300 K, without spin–orbit coupling. The plasma frequency is Drude's, unscreened. All electrons are taken to have one mean free path λ, which isn't calculated. Correlations that make electrons heavier are left out."], "values": {"plasma_frequency_eV": 3.58, "rms_fermi_velocity_1e5_m_per_s": 4.39, "resistivity_times_mean_free_path_1e-16_ohm_m2": 17.5, "lowest_plasma_frequency_eV": 2.9, "highest_plasma_frequency_eV": 4.08, "resistivity_times_mean_free_path_along_best_axis_1e-16_ohm_m2": 13.9, "resistivity_times_mean_free_path_along_worst_axis_1e-16_ohm_m2": 27.0}, "structure": {"cell": {"a": 11.803, "b": 3.698, "c": 6.2, "beta": 118.31}, "sites": [["Cu", "4i", 0.2786, 0, 0.2965], ["Co", "2a", 0, 0, 0], ["Se", "4i", 0.0975, 0, 0.4391], ["Se", "4i", 0.3677, 0, 0.0045]], "relaxed_in": "r²SCAN", "starting_structure": "a calculated one from the Alexandria database"}, "ground_state": {"method": "r²SCAN", "program": "dft", "energy_above_hull_meV_per_atom": 126, "magnetic_order": "none"}, "notes_on_the_results": {"notes": ["The plasma frequency is 4.08 eV at 28° from [101], 3.68 along b and 2.90 at 11° from [10−1], with a root mean square of 3.58. On their own k-mesh, these sums have 0.43 states per eV and atom at the Fermi level.", "The resistivity times λ is 13.9 × 10⁻¹⁶ Ω m² at 27° from [101], 16.0 along b and 27.0 at 11° from [10−1], with a harmonic mean of 17.5."]}, "run_times": {"this_property": ["r²SCAN single point with band energies, 5 runs (7 atoms, 384 k-points): from 13 s to 71 s (both of those: bands at 320 k-points) on 16 vCPUs (Intel Xeon), summing to 2.8 min.", "BoltzTraP2, band interpolation and Boltzmann transport, 3 runs (7 atoms, 6 bands): from 6 s (176 irreducible k-points) to 11 s (1,352 irreducible k-points) on 4 vCPUs (AMD EPYC), summing to 23 s.", "Together these used 46 vCPU-minutes."]}}